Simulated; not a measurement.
{"formula": "Sr2Ir4GaGe3", "space_group": "P-4m2", "property": "plasma frequency and Fermi velocity", "method": {"name": "r²SCAN", "program": "The DFT code and BoltzTraP2 26.3.1", "known_error": "In our tests on 28 metals, its plasma frequencies missed the measured ones by 13% in the median and were mostly too high, most of all in the magnets Fe and FeSn, at 1.7 and 2.6 times the measured."}, "notes": ["BoltzTraP2 interpolated the bands from 126 irreducible k-points. The sums over the Fermi surface are at 300 K, without spin–orbit coupling. The plasma frequency is Drude's, unscreened. All electrons are taken to have one mean free path λ, which isn't calculated. Correlations that make electrons heavier are left out."], "structure": {"cell": {"a": 4.258, "c": 10.348}, "sites": [["Sr", "2g", 0, 0.5, 0.25], ["Ir", "1a", 0, 0, 0], ["Ir", "1b", 0.5, 0.5, 0], ["Ir", "2g", 0, 0.5, 0.6296], ["Ga", "1c", 0.5, 0.5, 0.5], ["Ge", "1d", 0, 0, 0.5], ["Ge", "2g", 0, 0.5, 0.8744]], "relaxed_in": "r²SCAN", "starting_structure": "a calculated one from the Alexandria database"}, "values": {"plasma_frequency_eV": 3.9, "rms_fermi_velocity_1e5_m_per_s": 5.31, "resistivity_times_mean_free_path_1e-16_ohm_m2": 17.7, "lowest_plasma_frequency_eV": 2.72, "highest_plasma_frequency_eV": 4.37, "resistivity_times_mean_free_path_along_best_axis_1e-16_ohm_m2": 14.2, "resistivity_times_mean_free_path_along_worst_axis_1e-16_ohm_m2": 35.2}, "ground_state": {"method": "r²SCAN", "program": "dft", "energy_above_hull_meV_per_atom": 32, "magnetic_order": "none"}, "notes_on_the_results": {"notes": ["The plasma frequency is 4.37 eV in the ab plane and 2.72 along c, with a root mean square of 3.90. On their own k-mesh, these sums have 0.39 states per eV and atom at the Fermi level.", "The resistivity times λ is 14.2 × 10⁻¹⁶ Ω m² in the ab plane and 35.2 along c, with a harmonic mean of 17.7."]}, "run_times": {"this_property": ["r²SCAN single point with band energies (10 atoms, 256 k-points, bands at 50 k-points): 25 s on 4 vCPUs (AMD EPYC).", "r²SCAN single point with band energies, 2 runs (10 atoms, 256 k-points): 15 s (bands at 126 k-points) and 40 s (bands at 320 k-points) on 16 vCPUs (AMD EPYC).", "BoltzTraP2, band interpolation and Boltzmann transport, 2 runs (10 atoms, 9 bands): 5 s (50 irreducible k-points) and 5 s (126 irreducible k-points) on 4 vCPUs (AMD EPYC).", "Together these used 17 vCPU-minutes."]}}